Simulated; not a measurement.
{"capacitor": "A film of wurtzite Al₀.₆₇Sc₀.₃₃N (0001), 8 cation planes thick, at the polar bulk's lattice, between Al(111) electrodes, with 1/3 N removed for each outermost cation at the top face", "model": "It's a periodic stack at 0 K, which starts as one domain with abrupt, coherent interfaces, though the search may move their outermost anions. One slab of the electrode joins the film's top to the next image's bottom, which shorts the capacitor. The cell's area is 27.6 Å², each plane has 3 of the film's cations, and the electrodes are strained onto it. The alloy is one ordered arrangement, with the same composition in every layer, and its rarer cations in zigzag chains of neighbours across the film, so its gap can differ from a random alloy's. Unless a change is named, the film starts stoichiometric, in whole bilayers. Polarisation is counted from the flat, layered form's, so it points to the metal-polar face.", "method": "Plane-wave PAW DFT in VASP 6.6.1 at 520 eV, with 6 irreducible k-points, Gaussian smearing of 0.15 eV and no spin. For each face the learned potential PET-MAD proposed structures, from a basin-hopping search of the registry and the outermost atoms' places, at one orientation of the electrode. Where it found several low ones, they were ranked by three DFT steps each, in a film of 6 cation planes whose middle was held as in the bulk. The whole stack's atoms and its third cell vector were then relaxed in r²SCAN+rVV10, with PET-MAD proposing the steps. Every other method is a single point on that structure. A barrier is the distance from the Fermi level to the film's band edge, extrapolated to its outermost cations along the straight line of the electrostatic potential at its middle's atoms, whose slope is the field. In a polar (001) fluorite that line is fitted with a tail from each face, which falls to 31% a plane, so its field is the one that the middle would have without the faces' distortions. r²SCAN+rVV10's edges are those of a crystal that repeats the film's middle, on a Γ-centred mesh and without spin–orbit coupling. Each other method's edges are those, moved by its difference from r²SCAN+rVV10 in the bulk. r²SCAN+rVV10, PBEsol, LDA and RPBE, whose gaps are too small, are each self-consistent in the whole stack, as is TASK, whose gap is wider. The values with HSE06's edges keep r²SCAN+rVV10's potential and Fermi level in the stack. The polarisation is the Berry phase of the crystal that repeats the middle, and the displacement field adds the electrons' response to the film's field, by PBEsol's optical permittivity. A layer's offset is null where it lacks a fifth or more of the bulk's anions. A contact is a pair within 1.2 times the sum of its covalent radii, and isn't a bond where anions lie between two metals.", "known_errors": "These ideal interfaces miss our marks against measured ones, which are rough, oxidised and full of defects. Our 52 barriers with HSE06's edges are a mean of 0.6 eV (28%) off, counting three that we couldn't calculate as wholly wrong, and their changes between electrodes 0.47 eV (94%), with 71% of signs right. In GaN the Fermi level always came out too near the valence band, by up to 1.2 eV. In our own tests, HSE06 in the whole stack differed from its edges alone by a mean of 0.15 eV, and by up to 0.7 (25%). An electrode twice as thick moved two stacks' barriers by up to 0.07 eV (3%), and Quantum ESPRESSO matched VASP's PBEsol barriers to a mean of 0.01 eV (under 1%). The barriers' changes on switching also miss our mark. Eight are a mean of 0.7 eV (130%) from measured ones, which is worse than guessing no change. SrRuO₃'s screening length on BaTiO₃ is 2.1 and 3.4 times two measured ones. An electrode twice as thick moved two stacks' changes by 0.05 eV (14 and 10%). The four built-in voltages that we checked against measurements were a mean of 1.3 V (about 190%) off, and two had the wrong sign. These energies have no measured values to be checked against. Faces of nearly the same energy can have very different barriers, and the search can miss a lower one. Between HfO₂, Hf₀.₅Zr₀.₅O₂ and ZrO₂ on one electrode, beyond the usual shift between those films, 30% of the barriers differed by over 0.25 eV (14% of their mean), and the worst by 2.5 eV, which can reverse the change on switching. So such a difference may come from the face that was found, and not from the film or electrode.", "numerical_checks": {"polarised_upwards": "The relaxation took 6 DFT points, and left a largest force of 0.023 eV/Å. A single point with spin ended with no moment over 0.05 µB. A finer k-mesh moves PBEsol's barriers by up to 0.016 eV (0.6% of its gap), and the voltage across the film from -0.330 to -0.302 V (by 9%).", "polarised_downwards": "The relaxation took 6 DFT points, and left a largest force of 0.017 eV/Å. A single point with spin ended with no moment over 0.05 µB. A finer k-mesh moves PBEsol's barriers by up to 0.006 eV (0.2% of its gap), and the voltage across the film from -0.303 to -0.306 V (by 1%)."}, "doubts": ["Some of these results are doubtful; see the notes after them."], "the_film's_bulk": {"lattice": "stress-free", "atoms_in_its_cell": 12, "that_cell's_r²SCAN+rVV10_edges_A": [5.636, 5.657, 4.96], "angles_deg": [90.0, 90.0, 119.9], "gaps_eV": {"r²SCAN+rVV10": 3.28, "PBEsol": 2.8, "LDA": 2.75, "RPBE": 2.94, "TASK": 3.93, "HSE06": 4.2}, "the_polar_phase's_r²SCAN+rVV10_polarisation_across_the_film_uC_per_cm2": 106.3, "its_PBEsol_optical_permittivity": 5.7}, "the_electrodes": {"crystal": "fcc Al", "face": "Al(111)", "r²SCAN+rVV10_bulk_a_b_c_A": [3.984, 3.984, 3.984], "principal_strains_to_fit_the_film_percent": [0.5, 0.0], "atomic_planes": 5, "atoms_in_its_first_plane": {"Al": 4}}, "on_switching": {"about": "Each polarity has its own lowest interfaces, so these include any change in their bonding or registry, which a real electrode may not follow. The effective screening length is ε₀ times the barrier's change over the displacement field's, and is negative where that bonding outweighs the imperfect screening.", "the_bottom_electrode": {"electron_barrier_with_the_polarisation_pointing_away_less_towards_it_eV": {"r²SCAN+rVV10": -0.26, "PBEsol": -0.21, "LDA": -0.2, "RPBE": -0.23, "TASK": -0.33, "the_methods_agree_in_sign": "yes", "PBEsol_on_a_finer_k-mesh": -0.22}, "r²SCAN+rVV10_effective_screening_length_A": -0.011}, "the_top_electrode": {"electron_barrier_with_the_polarisation_pointing_away_less_towards_it_eV": {"r²SCAN+rVV10": 0.25, "PBEsol": 0.24, "LDA": 0.24, "RPBE": 0.24, "TASK": 0.28, "the_methods_agree_in_sign": "yes", "PBEsol_on_a_finer_k-mesh": 0.22}, "r²SCAN+rVV10_effective_screening_length_A": 0.01}, "built-in_voltage_as_the_top's_electron_barrier_less_the_bottom's_interpolated_to_no_displacement_field_V": {"r²SCAN+rVV10": -0.34, "PBEsol": -0.32, "LDA": -0.31, "RPBE": -0.32, "TASK": -0.37, "the_methods_agree_in_sign": "yes"}, "mean_of_the_two_electron_barriers_upwards_less_downwards_eV": {"r²SCAN+rVV10": -0.25, "PBEsol": -0.22, "LDA": -0.22, "RPBE": -0.23, "TASK": -0.3, "the_methods_agree_in_sign": "yes"}, "energy_polarised_upwards_less_downwards_J_per_m2": {"r²SCAN+rVV10": 0.28, "PBEsol": 0.27, "LDA": 0.22, "RPBE": 0.34, "the_methods_agree_in_sign": "yes", "PBEsol_on_a_finer_k-mesh": 0.26}, "r²SCAN+rVV10_voltage_on_the_top_electrode_that_would_make_both_equally_stable_to_first_order_V": -0.13}, "what_the_change_does": {"about": "These are against the same capacitor with no change. The changed face was searched afresh, so they include any change in its reconstruction or registry, which can outweigh a small change's own effect. The N goes to N₂ at 0 K, with no zero-point energy or correction of the molecule's binding.", "without_the_change": "It stays polar, with 101% of the bulk's polarisation across its middle.", "polarised_upwards": {"outcome": "It stays polar, with 98% of the bulk's polarisation across its middle.", "shift_of_the_top's_electron_barrier_eV": {"r²SCAN+rVV10": -0.6, "PBEsol": -0.56, "LDA": -0.55, "RPBE": -0.57, "TASK": -0.66, "the_methods_agree_in_sign": "yes"}, "energy_of_the_change_eV_for_each_atom_removed": {"r²SCAN+rVV10": 4.08, "PBEsol": 3.64, "LDA": 4.07, "RPBE": 3.13, "the_methods_agree_in_sign": "yes", "PBEsol_on_a_finer_k-mesh": 3.67}}, "polarised_downwards": {"outcome": "It stays polar, with 101% of the bulk's polarisation across its middle.", "shift_of_the_top's_electron_barrier_eV": {"the_methods_agree_in_sign": "yes"}, "energy_of_the_change_eV_for_each_atom_removed": {"r²SCAN+rVV10": 3.59, "PBEsol": 3.18, "LDA": 3.69, "RPBE": 2.55, "the_methods_agree_in_sign": "yes", "PBEsol_on_a_finer_k-mesh": 3.23}}}, "polarised_upwards": {"outcome": "It stays polar, with 98% of the bulk's polarisation across its middle.", "between_the_outermost_cation_planes_A": 17.49, "barriers_at_the_bottom_and_top_eV": {"HSE06's edges on r²SCAN+rVV10's line-up": {"for_electrons": [1.2, 0.87], "for_holes": [2.93, 3.27]}, "r²SCAN+rVV10": {"for_electrons": [0.87, 0.53], "for_holes": [2.36, 2.69]}, "PBEsol": {"for_electrons": [0.64, 0.31], "for_holes": [2.1, 2.43]}, "LDA": {"for_electrons": [0.59, 0.25], "for_holes": [2.1, 2.43]}, "RPBE": {"for_electrons": [0.75, 0.42], "for_holes": [2.14, 2.46]}, "TASK": {"for_electrons": [1.17, 0.83], "for_holes": [2.69, 3.04]}, "PBEsol_on_a_finer_k-mesh": {"for_electrons": [0.62, 0.32], "for_holes": [2.11, 2.42]}}, "upward_field_in_the_film_MV_per_cm": {"r²SCAN+rVV10": -1.9, "PBEsol": -1.9, "LDA": -1.9, "RPBE": -1.9, "TASK": -2.0}, "r²SCAN+rVV10_in_the_middle": {"upward_polarisation_of_its_structure_at_no_field_uC_per_cm2": 104.3, "upward_displacement_field_uC_per_cm2": 103.4, "strain_across_the_film_percent": -0.1}, "r²SCAN+rVV10_cation_planes_from_the_bottom": {"height_A": [0.0, 2.49, 4.97, 7.45, 9.93, 12.4, 14.86, 17.49], "cations'_offset_above_their_layer's_anions_A": [0.47, 0.49, 0.5, 0.49, 0.49, 0.49, 0.49, null], "that_offset_in_the_bulk_A": [0.5, 0.5, 0.5, 0.5, 0.5, 0.5, 0.5, 0.5], "states_at_the_Fermi_level_per_eV_and_cation": [0.03, 0.0043, 0.0007, 0.00028, 0.0009, 0.0031, 0.033, 0.13], "cations'_mean_Bader_charge_e": [2.22, 2.23, 2.22, 2.23, 2.23, 2.22, 2.19, 1.37]}, "r²SCAN+rVV10_interfaces": {"bottom": {"outermost_cations_to_the_electrode's_first_plane_A": 2.58, "that_plane's_buckling_A": 0.89, "outermost_non-metals'_heights_beyond_those_cations_A": {"N": [0.31, 0.55, 0.56]}, "contacts_from_the_film_to_the_electrode": [{"pair": "N–Al", "per_nm2": 10.9, "shortest_and_mean_A": [1.93, 1.95]}, {"pair": "Sc–Al", "per_nm2": 14.5, "shortest_and_mean_A": [2.95, 3.24]}], "Bader_charge_of_the_electrode's_nearer_half_e_per_nm2": 5.57, "outermost_non-metals'_mean_Bader_charges_e": {"N": -2.29}, "search": "PET-MAD relaxed 192 structures, and DFT tried 4. In J/m² over the chosen one they had 0.00, 0.16, 0.41, 0.45 in r²SCAN+rVV10, roughly, and 0.00, 0.07, 0.30, 0.31 on PET-MAD."}, "top": {"outermost_cations_to_the_electrode's_first_plane_A": 2.54, "that_plane's_buckling_A": 0.28, "outermost_non-metals'_heights_beyond_those_cations_A": {"N": [-0.68, -0.65]}, "contacts_from_the_film_to_the_electrode": [{"pair": "Al–Al", "per_nm2": 7.2, "shortest_and_mean_A": [2.66, 2.69]}, {"pair": "Sc–Al", "per_nm2": 10.9, "shortest_and_mean_A": [2.94, 3.03]}], "Bader_charge_of_the_electrode's_nearer_half_e_per_nm2": -2.7, "outermost_non-metals'_mean_Bader_charges_e": {"N": -2.3}, "search": "PET-MAD relaxed 192 structures, and DFT tried 3. In J/m² over the chosen one they had 0.00, 0.03, 0.17 in r²SCAN+rVV10, roughly, and 0.00, 0.16, 0.28 on PET-MAD."}}, "r²SCAN+rVV10_structure": {"formula": "N23Sc8Al36", "cell_A": [[5.636, 0.0, 0.0], [-2.818, 4.905, 0.0], [1.392, -0.128, 32.163]], "atoms_x_y_z_A": "Al 1.44 0.78 -5.19; Al 2.76 3.17 -5.15; Al 4.18 0.84 -5.15; Al -0.04 3.24 -4.78; Al 2.82 4.85 -3.17; Al 4.26 2.10 -2.44; Al 1.53 2.62 -2.44; Al -0.39 4.89 -2.27; N 1.70 3.01 -0.56; N 4.53 1.81 -0.55; N -0.75 4.85 -0.31; Sc 2.72 4.86 -0.21; Al 2.79 1.64 0.10; Al -0.03 3.17 0.11; N 0.04 3.07 1.97; N 2.86 1.74 1.97; N 2.62 4.86 2.04; Sc -0.94 4.86 2.41; Al 4.64 1.61 2.53; Al 1.83 3.20 2.53; N 4.58 1.72 4.41; N 1.76 3.09 4.42; N -0.84 4.86 4.60; Sc 2.72 4.86 4.94; Al -0.03 3.18 4.99; Al 2.79 1.63 5.00; N 0.05 3.08 6.88; N 2.87 1.73 6.89; N 2.64 4.86 7.10; Sc -0.91 4.86 7.39; Al 4.64 1.64 7.48; Al 1.83 3.18 7.48; N 4.57 1.73 9.36; N 1.75 3.08 9.36; N -0.84 4.86 9.58; Sc 2.70 4.86 9.87; Al -0.03 3.17 9.96; Al 2.79 1.64 9.96; N 0.06 3.06 11.83; N 2.88 1.75 11.83; N 2.63 4.86 12.08; Sc -0.89 4.86 12.30; Al 4.64 1.65 12.45; Al 1.82 3.16 12.45; N 4.56 1.74 14.33; N 1.74 3.06 14.34; N -0.83 4.86 14.45; Sc 2.73 4.85 14.69; Al -0.04 3.20 14.94; Al 2.79 1.61 14.95; N 0.04 3.14 16.81; N 2.86 1.67 16.84; Al 1.85 3.18 17.43; Sc -0.99 4.85 17.52; Al 4.63 1.72 17.54; Al 0.00 0.78 19.89; Al -1.46 3.21 20.04; Al 1.38 3.22 20.04; Al 2.82 0.75 20.17; Al 0.00 2.34 22.30; Al 1.44 4.80 22.35; Al 2.81 2.39 22.38; Al -1.42 4.82 22.45; Al 4.20 1.50 24.64; Al -0.03 3.95 24.73; Al 1.37 1.54 24.77; Al 2.77 3.93 24.78"}}, "polarised_downwards": {"outcome": "It stays polar, with 101% of the bulk's polarisation across its middle.", "between_the_outermost_cation_planes_A": 17.41, "barriers_at_the_bottom_and_top_eV": {"HSE06's edges on r²SCAN+rVV10's line-up": {"for_electrons": [1.46, 1.12], "for_holes": [2.76, 3.1]}, "r²SCAN+rVV10": {"for_electrons": [1.12, 0.78], "for_holes": [2.19, 2.53]}, "PBEsol": {"for_electrons": [0.85, 0.55], "for_holes": [1.97, 2.27]}, "LDA": {"for_electrons": [0.79, 0.49], "for_holes": [1.99, 2.28]}, "RPBE": {"for_electrons": [0.98, 0.66], "for_holes": [1.99, 2.31]}, "TASK": {"for_electrons": [1.5, 1.11], "for_holes": [2.45, 2.85]}, "PBEsol_on_a_finer_k-mesh": {"for_electrons": [0.85, 0.54], "for_holes": [1.97, 2.28]}}, "upward_field_in_the_film_MV_per_cm": {"r²SCAN+rVV10": -2.0, "PBEsol": -1.7, "LDA": -1.7, "RPBE": -1.8, "TASK": -2.3}, "r²SCAN+rVV10_in_the_middle": {"upward_polarisation_of_its_structure_at_no_field_uC_per_cm2": -107.6, "upward_displacement_field_uC_per_cm2": -108.6, "strain_across_the_film_percent": 0.2}, "r²SCAN+rVV10_cation_planes_from_the_bottom": {"height_A": [0.0, 2.52, 4.99, 7.47, 9.96, 12.44, 14.92, 17.41], "cations'_offset_above_their_layer's_anions_A": [-0.55, -0.5, -0.51, -0.51, -0.51, -0.51, -0.52, null], "that_offset_in_the_bulk_A": [-0.5, -0.5, -0.5, -0.5, -0.5, -0.5, -0.5, -0.5], "states_at_the_Fermi_level_per_eV_and_cation": [0.064, 0.009, 0.00094, 0.00019, 0.00019, 0.001, 0.0073, 0.059], "cations'_mean_Bader_charge_e": [2.05, 2.23, 2.23, 2.23, 2.23, 2.23, 2.21, 1.74]}, "r²SCAN+rVV10_interfaces": {"bottom": {"outermost_cations_to_the_electrode's_first_plane_A": 2.69, "that_plane's_buckling_A": 0.07, "outermost_non-metals'_heights_beyond_those_cations_A": {"N": [-0.57, -0.56, -0.52]}, "contacts_from_the_film_to_the_electrode": [{"pair": "Al–Al", "per_nm2": 3.6, "shortest_and_mean_A": [2.75, 2.75]}, {"pair": "Sc–Al", "per_nm2": 10.9, "shortest_and_mean_A": [3.05, 3.12]}], "Bader_charge_of_the_electrode's_nearer_half_e_per_nm2": -2.88, "outermost_non-metals'_mean_Bader_charges_e": {"N": -2.24}, "search": "PET-MAD relaxed 192 structures, and DFT tried 2. In J/m² over the chosen one they had 0.01, 0.00 in r²SCAN+rVV10, roughly, and -0.04, 0.00 on PET-MAD."}, "top": {"outermost_cations_to_the_electrode's_first_plane_A": 2.73, "that_plane's_buckling_A": 0.72, "outermost_non-metals'_heights_beyond_those_cations_A": {"N": [0.53, 0.54]}, "contacts_from_the_film_to_the_electrode": [{"pair": "N–Al", "per_nm2": 7.2, "shortest_and_mean_A": [1.93, 1.93]}, {"pair": "Sc–Al", "per_nm2": 10.9, "shortest_and_mean_A": [2.87, 3.15]}], "Bader_charge_of_the_electrode's_nearer_half_e_per_nm2": 3.07, "outermost_non-metals'_mean_Bader_charges_e": {"N": -2.32}, "search": "PET-MAD relaxed 192 structures, and DFT tried 4. In J/m² over the chosen one they had 0.00, 0.09, 0.09, 0.14 in r²SCAN+rVV10, roughly, and 0.00, 0.08, 0.12, 0.12 on PET-MAD."}}, "r²SCAN+rVV10_structure": {"formula": "N23Sc8Al36", "cell_A": [[5.636, 0.0, 0.0], [-2.818, 4.905, 0.0], [-2.204, 0.676, 32.363]], "atoms_x_y_z_A": "Al 2.40 0.97 -7.43; Al -1.82 3.43 -7.43; Al 0.99 3.42 -7.38; Al -0.42 0.99 -7.35; Al 3.81 0.14 -5.04; Al 2.41 2.57 -5.03; Al 0.99 0.12 -5.03; Al -0.43 2.59 -5.00; Al 1.00 1.77 -2.71; Al -0.43 4.25 -2.70; Al 2.40 4.20 -2.69; Al 3.84 1.77 -2.65; Sc 3.70 0.03 -0.03; Al 3.72 3.28 0.00; Al 0.90 1.66 0.04; N 0.11 0.01 0.52; N -0.12 3.16 0.56; N 2.70 1.80 0.57; Al 2.76 1.69 2.46; Al -0.06 3.26 2.46; Sc 0.00 0.02 2.63; N 3.54 0.02 2.92; N 3.81 3.13 3.07; N 0.99 1.82 3.07; Al 3.72 3.24 4.95; Al 0.90 1.71 4.95; Sc 3.63 0.02 5.06; N 0.10 0.02 5.35; N 2.67 1.81 5.57; N -0.14 3.14 5.57; Al 2.75 1.70 7.44; Al -0.06 3.24 7.45; Sc 0.02 0.02 7.52; N 3.56 0.02 7.85; N 3.79 3.15 8.05; N 0.98 1.80 8.05; Al 3.72 3.24 9.92; Al 0.90 1.70 9.92; Sc 3.64 0.02 10.02; N 0.10 0.02 10.35; N -0.14 3.14 10.52; N 2.68 1.80 10.54; Al -0.06 3.24 12.39; Al 2.76 1.70 12.42; Sc 0.02 0.01 12.50; N 3.57 0.01 12.80; N 3.81 3.14 13.02; N 0.97 1.80 13.02; Al 3.74 3.23 14.90; Al 0.90 1.70 14.90; Sc 0.82 4.89 14.97; N 0.11 0.00 15.29; N 2.69 1.77 15.44; N -0.14 3.13 15.59; Al 5.57 0.02 17.22; Al 2.78 1.64 17.31; Sc -0.13 3.13 17.71; N 3.34 3.30 17.95; N 1.06 1.32 17.95; Al 1.33 1.09 19.84; Al 3.02 3.36 19.84; Al 4.17 0.90 20.31; Al 0.05 3.47 20.56; Al 0.23 0.02 22.46; Al 1.62 2.46 22.56; Al -1.25 2.48 22.68; Al 3.03 0.06 22.71"}}, "notes_on_the_results": {"doubts": ["With the film polarised upwards, the bottom electrode's plane 1, counted from the film, rearranged, with atoms 0.4 Å (rms) from its crystal's sites.", "With the film polarised upwards, in LDA a band edge at a face is within 0.3 eV of the Fermi level or past it, which may pin that method there.", "In the capacitor that it's compared with, the bottom electrode's plane 1, counted from the film, rearranged, with atoms 0.4 Å (rms) from its crystal's sites."]}, "run_times": ["r²SCAN+rVV10 relaxation of the film's bulk crystal in VASP (12 atoms): 1,844 s on 32 vCPUs (AMD EPYC).", "r²SCAN+rVV10, PBEsol, LDA, RPBE, TASK band edges of the film's bulk crystal in VASP (12 atoms): 82 s on 32 vCPUs (Intel Xeon).", "HSE06 band edges of the film's bulk crystal in VASP (12 atoms): 927 s on 32 vCPUs (AMD EPYC).", "r²SCAN+rVV10 Berry phases and PBEsol optical permittivity of the film's bulk crystal in VASP (12 atoms): 672 s on 32 vCPUs (AMD EPYC).", "r²SCAN+rVV10 relaxation of an electrode's bulk crystal in VASP (4 atoms): 194 s on 16 vCPUs (AMD EPYC).", "r²SCAN+rVV10 relaxation and single points of a molecule in VASP (2 atoms): 178 s on 16 vCPUs (AMD EPYC).", "search for an interface's structure with the learned potential PET-MAD, 4 runs (43 to 44 atoms): 204 to 284 s each on 32 vCPUs (AMD EPYC, Intel Xeon).", "first relaxation of a capacitor with the learned potential PET-MAD, 15 runs (55 to 68 atoms): 14 to 22 s each on 8 vCPUs (AMD EPYC, Intel Xeon).", "r²SCAN+rVV10 relaxation of a capacitor in VASP, with steps from PET-MAD, 15 runs (55 to 68 atoms): 546 to 1,155 s each on 32 vCPUs (AMD EPYC, Intel Xeon).", "r²SCAN+rVV10 single point of a capacitor in VASP, with Bader charges by critic2, 3 runs (67 to 68 atoms): 266 to 415 s each on 32 vCPUs (AMD EPYC, Intel Xeon).", "PBEsol, LDA, RPBE single points of a capacitor in VASP, 3 runs (67 to 68 atoms): 215 to 348 s each on 32 vCPUs (AMD EPYC).", "PBEsol single point of a capacitor in VASP, 3 runs (67 to 68 atoms): 205 to 265 s each on 32 vCPUs (AMD EPYC).", "r²SCAN+rVV10 single point of a capacitor with spin in VASP, 3 runs (67 to 68 atoms): 482 to 722 s each on 32 vCPUs (AMD EPYC, Intel Xeon).", "TASK single point of a capacitor in VASP, 3 runs (67 to 68 atoms): 276 to 345 s each on 32 vCPUs (AMD EPYC).", "r²SCAN+rVV10 band edges and Berry phase of a crystal that repeats the film's middle in VASP, 3 runs (12 atoms): 90 to 108 s each on 32 vCPUs (AMD EPYC, Intel Xeon)."]}